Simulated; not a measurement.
{"formula": "La8PdCu2", "space_group": "C2/m", "property": "relaxed structure and formation energy", "method": {"name": "r²SCAN", "program": "dft", "known_error": "On alloys and other crystals with few anions or none in our tests, it missed measured formation enthalpies by 0.05 eV per atom and volumes by 1.5% on average. Its competing phases and elements may have used any of our builds. Put on one zero, their energies agreed within 0.13 meV per atom in nine of ten, but about one magnetic run in fifty ended in another state."}, "notes": ["A learned potential took the relaxation's first steps, and DFT finished it. No distortion of lower symmetry was looked for, except any that an order of spins or orbitals brings, so the crystal may be unstable against one.", "The hull is built from a list of measured and predicted phases of these elements, in the same method. Most of those were relaxed by a learned potential and then loosely by DFT, which in a few left the potential's cell as it was.", "In our tests the cohesive energies of 22 transition metals missed by 0.4 eV per atom on average, and a compound carries its elements' errors in proportion.", "The states at the Fermi level are averaged over about 0.1 eV.", "A label such as La1 counts that element's sites, in the structure's order.", "The formation energy is relative to double hcp La, fcc Pd (ferromagnetic in r²SCAN, unlike the real metal; the moments lower that metal by about 10 meV per Pd atom) and fcc Cu.", "Our list of phases has no other structure of this formula, so none was compared."], "values": {"formation_energy_eV_per_atom": -0.196, "energy_above_hull_meV_per_atom": 29, "cohesive_energy_eV_per_atom": 4.14, "band_gap_eV": 0.0, "states_at_fermi_level_per_eV_per_atom": 0.88, "unenhanced_sommerfeld_coefficient_mJ_per_K2_per_mol_of_atoms": 2.08, "density_g_per_cm3": 6.76, "volume_Å3_per_atom": 30.04, "magnetic_order": "none", "dimensions_of_bonding": 3, "is_polar": false, "nearest_neighbours_Å": {"La–Cu": 2.86, "La–Pd": 3.1}, "neighbours": {"La1": "1 Pd at 3.20 Å, 10 La at 3.48 to 3.96 Å and 2 Cu at 3.54 Å", "La2": "3 Cu (1 at 2.93 and 2 at 3.10 Å), 1 Pd at 3.23 Å and 9 La at 3.60 to 3.96 Å", "La3": "3 Cu (1 at 2.86 and 2 at 3.59 Å) and 8 La at 3.51 to 3.95 Å", "La4": "1 Cu at 2.94 Å, 2 Pd at 3.10 Å and 8 La at 3.38 to 3.98 Å", "Pd": "8 La (4 at 3.10, 2 at 3.20 and 2 at 3.23 Å) [cube]", "Cu": "9 La (5 at 2.86 to 3.10 and 4 at 3.54 to 3.59 Å)"}, "energy_above_that_mixture_meV_per_atom": 29}, "structure": {"cell": {"a": 18.775, "b": 5.196, "c": 6.97, "beta": 103.62}, "sites": [["La", "4i", 0.087, 0, 0.4533], ["La", "4i", 0.1702, 0, -0.0186], ["La", "4i", 0.3025, 0, 0.6505], ["La", "4i", 0.4678, 0, 0.2069], ["Pd", "2a", 0, 0, 0], ["Cu", "4i", 0.316, 0, 0.2507]], "relaxed_in": "r²SCAN", "before_relaxation": {"source": "a calculated one from the Alexandria database", "space_group": "C2/m", "cell": {"a": 18.841, "b": 5.262, "c": 7.008, "beta": 108.13}, "sites": [["La", "4i", 0.0906, 0, 0.4679], ["La", "4i", 0.1727, 0, 0.0054], ["La", "4i", 0.3011, 0, 0.6528], ["La", "4i", 0.4747, 0, 0.2092], ["Pd", "2a", 0, 0, 0], ["Cu", "4i", 0.3269, 0, 0.2607]]}}, "notes_on_the_results": {"notes": ["No lower state came from starting with parallel or opposed spins."]}, "run_times": {"relaxation_and_ground_state": ["The learned potential PET-MAD, first guess at the structure, which DFT may not use (11 atoms): 12 s on 4 vCPUs (Intel Xeon).", "r²SCAN single point, 2 runs (11 atoms): 22 s (135 k-points, light settings) and 55 s (36 k-points, spin-polarised) on 4 vCPUs (AMD EPYC).", "r²SCAN single point, 12 runs (11 atoms): from 15 s to 30 s (both of those: 135 k-points, spin-polarised, light settings) on 16 vCPUs (AMD EPYC), summing to 3.9 min.", "r²SCAN relaxation, 2 runs (11 atoms): 13 s (120 k-points, 3 steps) and 49 s (144 k-points, 12 steps) on 16 vCPUs (AMD EPYC).", "r²SCAN single point with band energies (11 atoms, 162 k-points, bands at 225 k-points): 26 s on 16 vCPUs (AMD EPYC).", "Together these used 92 vCPU-minutes."]}}